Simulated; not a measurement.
{"formula": "CaLaPd2", "space_group": "Amm2", "property": "orbital make-up of the electronic states", "method": {"name": "r²SCAN, with Löwdin's projections of the states", "program": "our DFT code", "known_error": "In our tests on 61 crystals, our DFT code and VASP agreed within 0.05 eV on a centre and 1 point on a share nine times in ten, but another choice of orbitals often changes a share by 10 to 60% of itself, and typically moves a centre by 0.1 eV, or by 0.3 for an early metal's d and 0.7 for a metal's p."}, "notes": ["Our DFT code projects the states on free atoms' orbitals, made orthogonal by Löwdin's method, and our own script averages over energy, so counts and shares are approximate.", "A shell's centre is the mean energy of the middle 80% of its filled states, over all its element's atoms, and its marks are the means around their 10% and 90% points. Its count includes its share of the bonds, so a formally empty shell has one too.", "Energies are from the Fermi level, and states are counted down to −12 eV, or −17 for La 5d. A shell may have gaps between its marks, so its centre is a mean and needn't be a level. Weight in a distant band can pull a mark far out, and the centre too.", "Densities of states are of both spins, and are converged to about 5%, except beside narrow peaks and in dips. Those at the Fermi level are averaged over about 0.1 eV, so beside a steep edge they take in its tail.", "The rest of the states lies in shells that aren't named, such as most elements' outer s, or in no orbital, as between the atoms. Most metals' empty p shells aren't projected on, so their neighbours' counts and shares take in part of that weight.", "The empty d shell of Ca is projected on for the shares, and not for the counts.", "The d shells of Ca and La are wide enough to take in part of the neighbours' states, so their weight in the filled states and at the Fermi level can be too high.", "The f shell of La is empty in the free atom, so its count is mixed in from other states, and its weight in the filled states and at the Fermi level depends much on the projection."], "caution": "The crystal's structure or ground state is in some doubt; see the notes after the results.", "structure": {"cell": {"a": 4.5, "b": 3.96, "c": 10.963}, "sites": [["Ca", "2a", 0, 0, 0], ["La", "2b", 0.5, 0, 0.2756], ["Pd", "2a", 0, 0, 0.7186], ["Pd", "2b", 0.5, 0, 0.5557]], "relaxed_in": "r²SCAN", "starting_structure": "a calculated one from the Alexandria database"}, "values": {"filled_shells": {"La 5d": {"electrons_per_atom": 2.2, "centre_eV": -2.33, "lower_mark_eV": -4.0, "upper_mark_eV": -0.3}, "La 4f": {"electrons_per_atom": 0.2, "centre_eV": -2.37, "lower_mark_eV": -3.9, "upper_mark_eV": -0.3}, "Pd 4d": {"electrons_per_atom": 9.4, "centre_eV": -3.18, "lower_mark_eV": -4.0, "upper_mark_eV": -2.3}}, "states_at_the_fermi_level_per_eV_per_atom": 0.55, "mean_states_per_eV_per_atom_in_ranges_from_the_fermi_level": {"−1.5 to 0 eV": 0.43, "−0.3 to 0 eV": 0.44, "0 to 0.3 eV": 0.67, "0 to 1.5 eV": 0.87}, "shares_at_the_fermi_level_percent": {"La 5d": 42, "Ca 3d": 15, "Pd 4d": 9, "La 4f": 4, "the rest": 31}, "states_at_the_fermi_level_per_eV_per_atom_of_its_element": {"Ca 3d": 0.33, "La 5d": 0.92, "La 4f": 0.083, "Pd 4d": 0.094}}, "ground_state": {"method": "r²SCAN", "program": "our DFT code", "energy_above_hull_meV_per_atom": 0, "magnetic_order": "none"}, "notes_on_the_results": {"notes": ["Within 1.5 eV of the Fermi level the density of states, per eV and atom and averaged over about 0.1 eV, is highest (1.18) at +1.20 eV. Within 1.5 eV of the Fermi level it is lowest (0.065) at −0.80 eV.", "The remaining notes are on the crystal's structure and ground state.", "Learned potentials relaxed some other structures of this formula and put them higher, and DFT didn't calculate them, so one may still be lower."]}, "run_times": {"this_property": ["Our DFT code, r²SCAN single point with density of states, 2 runs (4 atoms, 800 k-points, 4,860-point k-mesh for the density of states): 26 to 28 s each on 16 vCPUs (AMD EPYC).", "Of these, the runs added for the analysis of the shells (methods run: r²SCAN) used 6.9 vCPU-minutes.", "Of these, the runs added for the analysis of the Fermi level (methods run: r²SCAN) used 7.5 vCPU-minutes.", "A calculation may also rest on runs that weren't added for it."]}}